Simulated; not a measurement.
{"formula": "P3N5", "space_group": "C2/c", "property": "Seebeck coefficient against doping and temperature", "of": {"carriers": "holes"}, "method": {"name": "Boltzmann equation at a constant relaxation time, on r²SCAN's bands with spin–orbit coupling", "program": "The DFT code and BoltzTraP2 26.3.1", "known_error": "In our only tests with gaps over 1 eV in r²SCAN, on three oxides and TiCoSb, whose gaps reach 2.2 eV, it fell short of all 14 measured coefficients, typically by a third. Our checks add no k-points between the lines that a note describes, so a value can occasionally be off by several times what they show, above all where many bands cross near an edge, as in a supercell."}, "notes": ["Each mass is that of one parabolic band with as many holes and the same conductivity or Seebeck coefficient.", "The values without an axis are for grains of all orientations side by side. In so low a symmetry the axes are the conductivity's principal ones, which are found anew at each doping and temperature.", "While one sign of carrier conducts, the coefficient depends on how the relaxation time changes with energy, and not on its length. The second set of values has scattering in proportion to the density of states, which in doped crystals missed measurements by more, nearly always falling short, and sometimes had the wrong sign.", "The highest power factor is sought among the dopings of 10¹⁷ to 10²¹ per cm³ that give the coefficient the carriers' own sign, and leave the Fermi level within 0.5 eV of the gap.", "Doping only moves the Fermi level in the static crystal's bands, which is crude at 10²¹ per cm³. Phonon drag and polarons are left out, and whether the crystal can be so doped or so heated isn't calculated.", "The remaining notes are on the crystal's structure and ground state.", "A measured crystal that otherwise matches it is reported with a distortion to a lower symmetry, which the calculated one lacks.", "The gap in r²SCAN is typically 20 to 30% too narrow, by our tests."], "values": {"net_doping_per_cm3": [1e+18, 1e+19, 1e+20, 1e+21], "seebeck_coefficient_microvolt_per_K": {"300 K": [499, 304, 129, null], "600 K": [601, 404, 217, null], "900 K": [676, 479, 287, null]}, "seebeck_coefficient_with_scattering_by_density_of_states_microvolt_per_K": {"300 K": [448, 254, 86, null], "600 K": [534, 336, 148, null], "900 K": [590, 392, 199, null]}, "seebeck_coefficient_by_axis_microvolt_per_K": {"best conducting": {"300 K": [502, 306, 132, null], "600 K": [606, 409, 222, null], "900 K": [null, null, null, null]}, "second": {"300 K": [495, 299, 124, null], "600 K": [588, 391, 203, null], "900 K": [null, null, null, null]}, "third": {"300 K": [499, 303, 129, null], "600 K": [606, 409, 223, null], "900 K": [null, null, null, null]}}, "conductivity_over_relaxation_time_1e18_per_ohm_m_s": {"300 K": [0.027, 0.27, 2.5, null], "600 K": [0.023, 0.23, 2.2, null], "900 K": [null, null, null, null]}, "conductivity_over_relaxation_time_by_axis_1e18_per_ohm_m_s": {"best conducting": {"300 K": [0.039, 0.38, 3.7, null], "600 K": [0.035, 0.35, 3.3, null], "900 K": [null, null, null, null]}, "second": {"300 K": [0.025, 0.25, 2.3, null], "600 K": [0.021, 0.21, 1.9, null], "900 K": [null, null, null, null]}, "third": {"300 K": [0.017, 0.17, 1.6, null], "600 K": [0.015, 0.15, 1.4, null], "900 K": [null, null, null, null]}}, "fermi_level_below_the_valence_band_top_eV": {"300 K": [-0.09, -0.02, 0.06, 0.26], "600 K": [-0.23, -0.11, 0.02, 0.23], "900 K": [-0.41, -0.23, -0.04, 0.19]}, "conductivity_mass_in_electron_masses": {"300 K": [1.0, 1.1, 1.1, null], "600 K": [1.2, 1.2, 1.3, null], "900 K": [null, null, null, null]}, "seebeck_mass_in_electron_masses": {"300 K": [1.0, 1.0, 1.1, null], "600 K": [1.1, 1.2, 1.2, null], "900 K": [1.4, 1.4, 1.4, null]}, "highest_power_factor_over_relaxation_time_1e10_W_per_m_K2_s": {"300 K": null, "600 K": null, "900 K": null}, "doping_at_that_power_factor_per_cm3": {"300 K": null, "600 K": null, "900 K": null}, "seebeck_coefficient_at_that_power_factor_microvolt_per_K": {"300 K": null, "600 K": null, "900 K": null}, "with_a_coefficient_of_at_least_100_microvolt_per_K": {"highest_power_factor_over_relaxation_time_1e10_W_per_m_K2_s": {"300 K": null, "600 K": null}, "doping_at_that_power_factor_per_cm3": {"300 K": null, "600 K": null}, "seebeck_coefficient_at_that_power_factor_microvolt_per_K": {"300 K": null, "600 K": null}}, "gap_of_these_bands_eV": 4.15}, "structure": {"cell": {"a": 8.132, "b": 5.862, "c": 9.183, "beta": 115.73}, "sites": [["P", "4e", 0, 0.4825, 0.25], ["P", "8f", 0.134, 0.2041, 0.0551], ["N", "4a", 0, 0, 0], ["N", "8f", 0.1315, 0.3612, 0.1914], ["N", "8f", 0.1448, 0.3554, 0.9001]], "relaxed_in": "r²SCAN", "starting_structure": "a measured one from the Crystallography Open Database"}, "ground_state": {"method": "r²SCAN", "program": "dft", "energy_above_hull_meV_per_atom": 0, "magnetic_order": "none"}, "notes_on_the_results": {"notes": ["The bands have a gap of 4.15 eV, against a gap of 4.15 eV without spin–orbit coupling.", "Within 0.3 eV of their top, the valence bands have maxima at Γ (one valley) and at the zone-boundary point k = (0.5, 0.5, 0) (2 valleys, 0.26 eV lower). Here k is in the reciprocal axes of the conventional cell. Valleys with a barrier of under 15 meV between them count as one. Where two bands cross, the interpolation can make the crossing look like a valley.", "The sums count the calculated bands' states within 1.2 eV of the band edges, with BoltzTraP2's limit on the Fermi function's argument (fd._FD_XMAX) set to 60. For the second set, our script finds the mean squared velocity at each energy in bins of 0.005 meV, on up to eight randomly shifted k-meshes.", "BoltzTraP2 interpolated the bands from 3,720 k-points that symmetry leaves distinct, and misses further points near the edges by about 1 meV. The crystal's lattice planes lie up to 8.3 Å apart, so each k-point near a band edge was put on a line of 16 across the zone, at right angles to those planes. As a check, the sums were repeated with lines of half as many, and with a Fourier series that is smoother from one line to the next, each time with other random shifts. That changes the given tables of Seebeck coefficients and conductivities by 5% or less, with a coefficient's size taken as at least 86 μV/K and at most 500. Any that it changes by over 5%, or doesn't give, is null, as is an axis's coefficient wherever its conductivity is. So is any mass or power factor that rests on one, or itself changes by over 10%, or whose best doping isn't settled.", "The remaining notes are on the crystal's structure and ground state.", "The crystal's relaxation began in space group Cc with 16 atoms in the primitive cell, and ended within 0.03 Å of the higher symmetry of space group C2/c."]}, "run_times": {"this_property": ["r²SCAN+SOC single point with band energies, 16 runs (16 atoms, 50 k-points): from 27 s (bands at 57 k-points) to 6.5 min (bands at 247 k-points) on 16 vCPUs, summing to 42 min.", "BoltzTraP2, band interpolation and Boltzmann transport, 3 runs (16 atoms, 7 bands): from 30 s (1,864 irreducible k-points) to 2.1 min (3,720 irreducible k-points) on 4 vCPUs (AMD EPYC), summing to 4.2 min.", "BoltzTraP2, band interpolation and search for valleys (16 atoms, 7 bands, 506 irreducible k-points): 5 s on 4 vCPUs (AMD EPYC).", "Together these used 11 vCPU-hours."]}}